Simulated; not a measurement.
{"formula": "Al", "space_group": "P4_132", "property": "plasma frequency and Fermi velocity", "method": {"name": "r²SCAN", "program": "The DFT code and BoltzTraP2 26.3.1", "known_error": "In our tests on 28 metals, its plasma frequencies missed the measured ones by 13% in the median and were mostly too high, most of all in the magnets Fe and FeSn, at 1.7 and 2.6 times the measured."}, "notes": ["BoltzTraP2 interpolated the bands from 3080 irreducible k-points. The sums over the Fermi surface are at 300 K, without spin–orbit coupling. The plasma frequency is Drude's, unscreened. All electrons are taken to have one mean free path λ, which isn't calculated. Correlations that make electrons heavier are left out."], "caution": "The crystal's structure or ground state is in some doubt; see the notes after the results.", "values": {"plasma_frequency_eV": 7.12, "rms_fermi_velocity_1e5_m_per_s": 8.98, "resistivity_times_mean_free_path_1e-16_ohm_m2": 9.32}, "measured": ["Measured on Al (Fm-3m): plasma energy 14.98 eV.", "Measured on Al (Fm-3m): plasma energy 14.76 eV (Drude fit to measurements, epsilon infinity taken as 1).", "Measured on Al (Fm-3m): product of resistivity and mean free path 7.6 10⁻¹⁶ Ω m² (single crystal, by Fuchs' model, residual resistivity against thickness)."], "structure": {"cell": {"a": 6.903}, "sites": [["Al", "8c", 0.0539, 0.0539, 0.0539], ["Al", "12d", 0.125, 0.1943, 0.4443]], "relaxed_in": "r²SCAN", "starting_structure": "a calculated one from the Open Quantum Materials Database"}, "ground_state": {"method": "r²SCAN", "program": "dft", "energy_above_hull_meV_per_atom": 77, "magnetic_order": "none"}, "notes_on_the_results": {"notes": ["On their own k-mesh, these sums have 0.40 states per eV and atom at the Fermi level.", "The remaining notes are on the crystal's structure and ground state.", "Another structure of this formula, a measured one (COD 9012002) in space group Fm-3m, lies 76 meV per atom below the crystal."]}, "run_times": {"this_property": ["r²SCAN single point with band energies (20 atoms, 128 k-points, bands at 19 k-points): 10 s on 4 vCPUs (AMD EPYC).", "r²SCAN single point with band energies, 14 runs (20 atoms, 128 k-points): from 8 s (bands at 40 k-points) to 82 s (bands at 1,027 k-points) on 16 vCPUs, summing to 8.0 min.", "BoltzTraP2, band interpolation and Boltzmann transport, 7 runs (20 atoms): from 7 s (10 bands, 19 irreducible k-points) to 3.5 min (12 bands, 3,080 irreducible k-points) on 4 vCPUs (AMD EPYC), summing to 5.3 min.", "Together these used 2.5 vCPU-hours."]}}